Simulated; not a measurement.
{"formula": "Pd5Au5In2", "space_group": "C2/m", "property": "plasma frequency and Fermi velocity", "method": {"name": "r²SCAN", "program": "The DFT code and BoltzTraP2 26.3.1", "known_error": "In our tests on 28 metals, its plasma frequencies missed the measured ones by 13% in the median and were mostly too high, most of all in the magnets Fe and FeSn, at 1.7 and 2.6 times the measured."}, "notes": ["BoltzTraP2 interpolated the bands from 2093 irreducible k-points. The sums over the Fermi surface are at 300 K, without spin–orbit coupling. The plasma frequency is Drude's, unscreened. All electrons are taken to have one mean free path λ, which isn't calculated. Correlations that make electrons heavier are left out."], "values": {"plasma_frequency_eV": 5.67, "rms_fermi_velocity_1e5_m_per_s": 7.77, "resistivity_times_mean_free_path_1e-16_ohm_m2": 13.2, "lowest_plasma_frequency_eV": 4.83, "highest_plasma_frequency_eV": 6.29, "resistivity_times_mean_free_path_along_best_axis_1e-16_ohm_m2": 11.1, "resistivity_times_mean_free_path_along_worst_axis_1e-16_ohm_m2": 16.5}, "structure": {"cell": {"a": 12.392, "b": 3.988, "c": 9.166, "beta": 117.73}, "sites": [["Pd", "2a", 0, 0, 0], ["Pd", "4i", 0.0817, 0, 0.7503], ["Pd", "4i", 0.1657, 0, 0.4987], ["Au", "2d", 0, 0.5, 0.5], ["Au", "4i", 0.2511, 0, 0.2541], ["Au", "4i", 0.3335, 0, 0.0005], ["In", "4i", 0.4174, 0, 0.7438]], "relaxed_in": "r²SCAN", "starting_structure": "a calculated one from the Alexandria database"}, "ground_state": {"method": "r²SCAN", "program": "dft", "energy_above_hull_meV_per_atom": 31, "magnetic_order": "none"}, "notes_on_the_results": {"notes": ["The plasma frequency is 6.29 eV at 11° from [101], 5.80 along b and 4.83 at 8° from [10−1], with a root mean square of 5.67. On their own k-mesh, these sums have 0.34 states per eV and atom at the Fermi level.", "The resistivity times λ is 11.1 × 10⁻¹⁶ Ω m² at 15° from [101], 13.0 along b and 16.5 at 4° from [10−1], with a harmonic mean of 13.2."]}, "run_times": {"this_property": ["r²SCAN single point with band energies, 9 runs (12 atoms, 240 k-points): from 14 s (bands at 111 k-points) to 43 s (bands at 698 k-points) on 16 vCPUs (AMD EPYC), summing to 4.5 min.", "BoltzTraP2, band interpolation and Boltzmann transport, 4 runs (12 atoms, 7 bands): from 10 s (111 irreducible k-points) to 27 s (2,093 irreducible k-points) on 4 vCPUs (Intel Xeon), summing to 61 s.", "Together these used 77 vCPU-minutes."]}}